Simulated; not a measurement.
{"formula": "Zr2GaN", "space_group": "P6_3/mmc", "property": "optical response and colour of a metal", "method": {"name": "r²SCAN", "program": "dft", "known_error": "In our tests on 21 metals, its reflectance near 633 nm missed the measured one by 4 percentage points in the median, but by 19 to 28 in copper, TiN and AuAl₂, and in an earlier test by 38 in VN."}, "notes": ["The spectrum is that of independent particles, without local fields or spin–orbit coupling. The free electrons' damping isn't calculated, but taken as 0.1 eV. The transitions between bands are smeared by 0.1 eV, and their lifetimes, which would smooth peaks and dips, are left out.", "A reflectance is a flat surface's at normal incidence, and the colour is that of its mirror reflection in daylight. They and ε are means over polarisations. The film is free-standing and has that mean ε, and the sunlight is AM1.5G. The sphere is far smaller than the wavelength, and a value for a range is a mean over photon energy. The dip is the lowest clear local minimum from 390 to 750 nm, and its place is only rough.", "The lowest plasmon is taken as the first energy at which ε₁ rises through zero with an ε₂ under 2, or under 5 if that zero is sharp. The strongest peak of energy loss can lie far higher. Over 8 eV ε₁ often grazes zero, so the plasmon can be many eV wide, and another zero could have counted. Its energy hasn't been tested against measurement."], "structure": {"cell": {"a": 3.263, "c": 13.978}, "sites": [["Zr", "4f", "1/3", "2/3", 0.5906], ["Ga", "2c", "1/3", "2/3", 0.25], ["N", "2a", 0, 0, 0]], "relaxed_in": "r²SCAN", "starting_structure": "a calculated one, made by putting other elements into a structure from the Materials Project or the Crystallography Open Database and relaxing it with the learned potential PET-OMat"}, "values": {"unscreened_plasma_energy_of_free_electrons_eV": 4.04, "least_unscreened_plasma_energy_over_polarisations_eV": 3.79, "polarisation_of_plasmon_and_onset": "none, as they are those of the mean ε", "lowest_plasmon_eV": 15.38, "interband_onset_eV": null, "reflectance_percent": {"450 nm": 58, "550 nm": 56, "633 nm": 52, "650 nm": 52}, "permittivity_at_633_nm": {"ε1": 5.8, "ε2": 22}, "dip_in_reflectance": {"wavelength_nm": 630, "reflectance_percent": 52}, "interband_ε2": {"0.5 eV": 24, "0.75 eV": 25, "1 eV": 29, "1.25 eV": 28, "1.5 eV": 22, "2 eV": 22, "3 eV": 13, "5 eV": 6.7}, "colour_CIELAB": {"L*": 79, "a*": -2, "b*": -2, "C*": 3}, "sunlight_absorbed_by_an_opaque_piece_percent": 44, "daylight_through_a_10_nm_film_percent": 18, "width_of_hyperbolic_range_eV": 0.0, "absorption_of_a_small_sphere_in_water_um2_per_um3": {"400 to 700 nm": 14, "700 to 1350 nm": 5.1}, "mean_interband_ε2_from_800_to_2500_nm": 26}, "ground_state": {"method": "r²SCAN", "program": "dft", "energy_above_hull_meV_per_atom": 69, "magnetic_order": "none"}, "notes_on_the_results": {"notes": ["The free electrons' plasma energy is 4.04 eV (4.2 across c and 3.8 along c). The mean ε₁ first rises through zero at 0.75 eV, but with an ε₂ of 29 that is too damped to count as a plasmon. The lowest zero that is sharp, or has little loss, is the plasmon at 15.38 eV.", "Up to 8 eV, the mean ε₂ of the transitions between bands has local peaks of 29 at 1.1 eV and 8.9 at 6.5 eV. It is already over 1 at 0.3 eV, the lowest energy that is looked at, so no onset is given. A clear window, in which it stays under 1 just above the plasmon, is looked for only where the plasmon lies under 5 eV.", "At 633 nm, depending on the polarisation, it reflects 53% across c and 49% along c, a contrast of 5 points by the unrounded values.", "Between 0.5 and 5 eV, a small sphere of it in water absorbs with its most prominent peak at 4.37 eV, where its cross-section for each volume is 63 μm² per μm³ and ε is −1.5 + 6.5i for the polarisation that absorbs most. The sphere's plasmon needs ε₁ near −3.5 and a small ε₂.", "From 2.23 eV to 2.52 eV, ε₁ is negative for one polarisation and positive for another, and that is the widest of several such stretches. But to count as hyperbolic it has to be larger in size than ε₂ in both, and no such range is 0.05 eV wide. Within that stretch it comes nearest at 2.39 eV, where ε is −2.2 + 23i across c and 2.0 + 21i along c."]}, "run_times": {"this_property": ["r²SCAN single point with independent-particle optics (8 atoms, 676 k-points, 60 empty bands, k·p interpolation between the k-points): 12 min on 4 vCPUs (AMD EPYC)."]}}